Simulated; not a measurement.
{"formula": "AcUZrO6", "space_group": "P-31c", "property": "refractive index and optical absorption", "method": {"name": "r²SCAN+U by independent particles, moved to HSE06's gap, without excitons, local fields, phonons or spin–orbit coupling", "program": "dft", "known_error": "We have no test on magnets, and in our tests on 54 other crystals with direct gaps over 1.2 eV, it missed the refractive index measured below the gap by 3% on average."}, "notes": ["In a magnet one shift for all transitions is crude, and those within an ion's own shell, which colour many such crystals, are missing. With uranium, spin–orbit coupling could lower the edge by anything from almost nothing to about 1.2 eV, and no value from this spectrum is corrected for that. If p, d or f levels of uranium form a band edge, spin–orbit coupling mixes them, which can brighten a weak or forbidden transition, though not one that parity forbids, and can shrink the spread between polarisations. r²SCAN+U misplaces the f levels of uranium, so the transitions from or to them are unreliable.", "Spin–orbit coupling, which is left out, splits a partly filled f shell, and may change the gap and this spectrum markedly.", "The onsets share the error of HSE06's gap. We have no test on such magnets, and in our tests on four magnetic dioxides of actinides HSE06 missed the measured gap by 0.3 eV on average.", "Coordinates of k are in the reciprocal axes of the conventional cell.", "The remaining notes are on the crystal's structure and ground state.", "The ground state's moments on uranium are the spins alone, without the orbital moments that spin–orbit coupling brings. The real moments on uranium, and their order, may be quite different, or they may vanish.", "In our tests on UO₂, CeO₂ and CeF₃, the gap in r²SCAN+U was about 1 to 3 eV too narrow (against the measured gaps in Chen and Kaltsoyannis, J. Phys. Chem. C 126, 11426, 2022; Lukens et al., Chemical Science, 2023; and Itoh et al., Journal of Luminescence, 2009).", "With spin–orbit coupling a gap in r²SCAN+U is usually too narrow, so it needn't be nearer the real one than the gap without.", "r²SCAN+U can choose the wrong magnetic order, or give one to a crystal that really has none."], "caution": "Some of these results are doubtful; see the notes after them.", "structure": {"cell": {"a": 5.715, "c": 10.375}, "sites": [["Ac", "2b", 0, 0, 0], ["U", "2c", "1/3", "2/3", 0.25], ["Zr", "2d", "2/3", "1/3", 0.25], ["O", "12i", 0.0059, 0.3686, 0.6429]], "relaxed_in": "r²SCAN+U (U = 1 eV on uranium)", "starting_structure": "a calculated one from the Alexandria database"}, "values": {"refractive_index_at_long_wavelengths": 1.97, "electronic_permittivity": 3.87, "refractive_index_at_589_nm": 2.0, "refractive_index_at_589_nm_by_polarisation": {"across c": 2.05, "along c": 1.91}, "birefringence_at_long_wavelengths": 0.127, "birefringence_at_589_nm": 0.139, "abbe_number": 37, "onset_of_direct_absorption_at_1_per_μm_eV": 3.97, "onset_above_band_gap_eV": 0.16, "onset_of_direct_absorption_at_10_per_μm_eV": 5.63, "direct_absorption_at_589_nm_per_μm": 0, "efficiency_of_an_ideal_solar_cell_0.5_μm_thick_by_direct_absorption_percent": 0.1}, "ground_state": {"method": "r²SCAN+U", "program": "dft", "energy_above_hull_meV_per_atom": 64, "magnetic_order": "ferromagnetic", "kind_of_order_is_decided_in_this_method": false}, "notes_on_the_results": {"notes": ["Every transition is moved up by 1.27 eV, which makes the least direct gap 3.82 eV, as in HSE06. That is also its band gap, to within 0.02 eV.", "The transition across r²SCAN+U's least direct gap, at a point near k = (0.27, 0, 0), is forbidden or nearly so: its Kane energy 2|p|²/m is under 0.01 eV. The first transition at that point whose mean Kane energy is 1 eV or more lies 2.41 eV higher.", "Some polarisation reaches 1 per μm at 3.96 eV, but from 4.03 to 5.34 eV none does, and only at 5.39 eV do they all. By axis, it is first reached at 3.96 eV across c and 5.39 eV along c. In between, the strongest absorption falls back to 0.00 per μm, at 4.79 eV.", "Up to 11 eV, the mean ε₂, smoothed by 0.1 eV, has peaks of 3.5 at 6.3 eV, 4.5 at 7.8 eV and 4.3 at 8.7 eV.", "A weaker band lies below the main absorption, and the onset at 1 per μm may be either's.", "The remaining notes are on the crystal's structure and ground state.", "The magnetic order is undecided, since the lowest states are too close to rank with confidence."]}, "run_times": {"this_property": ["HSE06 single point with band energies, 2 runs (18 atoms, 32 k-points, bands at 1 k-point, spin-polarised): 91 s to 1.7 min each on 32 vCPUs.", "PBEsol+U single point, 2 runs (18 atoms, 12 k-points, spin-polarised): 22 to 27 s each on 4 vCPUs (Intel Xeon).", "PBEsol+U search for the lowest filling of the orbitals (18 atoms, 12 k-points, spin-polarised, light settings): 54 s on 4 vCPUs (Intel Xeon).", "r²SCAN+U single point with independent-particle optics, 2 runs (18 atoms, 196 k-points, spin-polarised): 62 s (1 k-point for the optics, 89 empty bands) and 16 min (118 empty bands, k·p interpolation between the k-points) on 16 vCPUs (Intel Xeon).", "Together these used 6.4 vCPU-hours."]}}